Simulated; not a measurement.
{"formula": "Ag2S", "space_group": "P2_12_12_1", "property": "Seebeck coefficient against doping and temperature", "of": {"carriers": "holes"}, "method": {"name": "Boltzmann equation at a constant relaxation time, on r²SCAN's bands with spin–orbit coupling", "program": "The DFT code and BoltzTraP2 26.3.1", "known_error": "In our tests on six undoped semimetals at 300 K, it had the wrong sign in four, and missed the measured coefficients by 9 to 177 μV/K. In later tests with the DFT code on ScAs and WSi₂, whose bands overlap by over 1 eV, it had the right signs, and missed their small coefficients by up to 7 μV/K. In our tests on 18 doped crystals with gaps under 1 eV in r²SCAN, it missed 76 measured coefficients by 24 μV/K in the median, and nine in ten by under 100."}, "notes": ["BoltzTraP2 interpolated the bands from 155 k-points that symmetry leaves distinct, and misses further points near the edges by about 1 meV.", "Each mass is that of one parabolic band with as many holes and the same conductivity or Seebeck coefficient. Those are of the holes alone, and count the undoped crystal's own among them.", "The values without an axis are for grains of all orientations side by side.", "While one sign of carrier conducts, the coefficient depends on how the relaxation time changes with energy, and not on its length. The second set of values has scattering in proportion to the density of states, which in doped crystals missed measurements by more, nearly always falling short, and sometimes had the wrong sign. Among undoped semimetals it had the measured sign in CoSi, NbP, NbAs, TaAs and ScAs, but on r²SCAN's bands not in Fe₂VAl.", "Doping only moves the Fermi level in the static crystal's bands, which is crude at 10²¹ per cm³. Phonon drag and polarons are left out, and whether the crystal can be so doped or so heated isn't calculated.", "The remaining notes are on the crystal's structure and ground state.", "A real form can lie above another if it is made at high pressure or temperature. DFT can also misrank two forms, as r²SCAN puts rutile above anatase, and hcp Co above bcc.", "r²SCAN puts Cu's and Ag's filled d levels too high, so such a compound's gap is typically 0.6 to 1.1 eV too narrow, and can close."], "caution": "Some of these results are doubtful; see the notes after them.", "values": {"net_doping_per_cm3": [1e+18, 1e+19, 1e+20, 1e+21], "seebeck_coefficient_microvolt_per_K": {"300 K": [-54, -23, 109, 51], "600 K": [-52, -40, 80, 95], "900 K": [-52, -46, 27, 126]}, "seebeck_coefficient_with_scattering_by_density_of_states_microvolt_per_K": {"300 K": [-123, -123, -7, 12], "600 K": [-121, -125, -123, 13], "900 K": [-110, -113, -131, -36]}, "seebeck_coefficient_by_axis_microvolt_per_K": {"a": {"300 K": [-3, 38, 129, 45], "600 K": [-10, 7, 127, 85], "900 K": [-23, -14, 71, 114]}, "b": {"300 K": [-103, -77, 108, 60], "600 K": [-97, -88, 41, 108], "900 K": [-87, -83, -20, 135]}, "c": {"300 K": [-58, -35, 88, 51], "600 K": [-50, -41, 58, 100], "900 K": [-44, -39, 23, 133]}}, "conductivity_over_relaxation_time_1e18_per_ohm_m_s": {"300 K": [1.8, 1.7, 3.0, 23], "600 K": [4.2, 4.0, 4.2, 21], "900 K": [7.1, 6.9, 6.4, 19]}, "conductivity_over_relaxation_time_by_axis_1e18_per_ohm_m_s": {"a": {"300 K": [1.5, 1.5, 3.8, 30], "600 K": [3.7, 3.7, 4.8, 27], "900 K": [6.5, 6.5, 6.6, 23]}, "b": {"300 K": [1.4, 1.2, 1.7, 17], "600 K": [3.8, 3.5, 2.9, 16], "900 K": [6.9, 6.6, 5.4, 14]}, "c": {"300 K": [2.6, 2.4, 3.6, 22], "600 K": [5.1, 4.9, 4.8, 21], "900 K": [7.8, 7.7, 7.1, 19]}}, "undoped_seebeck_coefficient_microvolt_per_K": {"300 K": -57, "600 K": -54, "900 K": -52}, "undoped_seebeck_coefficient_with_scattering_by_density_of_states_microvolt_per_K": {"300 K": -123, "600 K": -121, "900 K": -110}, "undoped_seebeck_coefficient_by_axis_microvolt_per_K": {"a": {"300 K": -7, "600 K": -12, "900 K": -24}, "b": {"300 K": -105, "600 K": -97, "900 K": -88}, "c": {"300 K": -61, "600 K": -51, "900 K": -45}}, "undoped_conductivity_over_relaxation_time_1e18_per_ohm_m_s": {"300 K": 1.9, "600 K": 4.2, "900 K": 7.1}, "undoped_conductivity_over_relaxation_time_by_axis_1e18_per_ohm_m_s": {"a": {"300 K": 1.5, "600 K": 3.7, "900 K": 6.5}, "b": {"300 K": 1.4, "600 K": 3.8, "900 K": 6.9}, "c": {"300 K": 2.6, "600 K": 5.1, "900 K": 7.9}}, "undoped_carriers_of_each_sign_per_cm3": {"300 K": 1.4e+19, "600 K": 3.5e+19, "900 K": 6.3e+19}, "fermi_level_below_the_valence_band_top_eV": {"300 K": [-0.01, 0.0, 0.07, 0.26], "600 K": [-0.04, -0.03, 0.03, 0.24], "900 K": [-0.08, -0.07, -0.01, 0.2]}, "conductivity_mass_in_electron_masses": {"300 K": [0.88, 0.89, 0.99, 1.2], "600 K": [1.1, 1.1, 1.1, 1.3], "900 K": [1.2, 1.2, 1.3, 1.5]}, "seebeck_mass_in_electron_masses": {"300 K": [1.0, 1.0, 1.1, 1.7], "600 K": [1.3, 1.3, 1.3, 1.7], "900 K": [1.5, 1.5, 1.5, 1.8]}, "highest_power_factor_over_relaxation_time_1e10_W_per_m_K2_s": {"300 K": 6.1, "600 K": 19, "900 K": 30}, "doping_at_that_power_factor_per_cm3": {"300 K": 8e+20, "600 K": 1e+21, "900 K": 1e+21}, "seebeck_coefficient_at_that_power_factor_microvolt_per_K": {"300 K": 58, "600 K": 97, "900 K": 126}, "with_a_coefficient_of_at_least_100_microvolt_per_K": {"highest_power_factor_over_relaxation_time_1e10_W_per_m_K2_s": {"300 K": 4.4, "600 K": 19}, "doping_at_that_power_factor_per_cm3": {"300 K": 2e+20, "600 K": 9e+20}, "seebeck_coefficient_at_that_power_factor_microvolt_per_K": {"300 K": 101, "600 K": 100}}, "overlap_of_these_bands_eV": 0.03}, "structure": {"cell": {"a": 4.327, "b": 6.922, "c": 7.329}, "sites": [["Ag", "4a", 0.0104, 0.2264, 0.3576], ["Ag", "4a", 0.1538, 0.6115, 0.5451], ["S", "4a", 0.122, 0.9961, 0.6562]], "relaxed_in": "r²SCAN", "starting_structure": "a calculated one from the Materials Project"}, "ground_state": {"method": "r²SCAN", "program": "dft", "energy_above_hull_meV_per_atom": 21, "magnetic_order": "none"}, "notes_on_the_results": {"notes": ["The undoped crystal's own electrons and holes change the coefficient by 10 μV/K or more up to 10²⁰ per cm³ at 300 K, up to 10²⁰ at 600 K and up to 10²⁰ at 900 K, and the second set's often at heavier doping and lower temperature too. Those values, of which some even have their sign reversed, hang on the overlap, and on giving electrons and holes the same relaxation time. r²SCAN can close a real gap. HSE06 gives these bands a gap of 0.11 eV.", "The bands have an overlap of 0.03 eV, against a gap or overlap of under 0.05 eV without spin–orbit coupling. A narrow gap or an overlap can change much with the method, and these results with it.", "Within 0.3 eV of their top, the valence bands have maxima at a point near k = (0.01, 0.08, 0.02) (2 valleys, in one spin–orbit branch), at Γ (one valley, in one spin–orbit branch, 0.02 eV lower), at a point near k = (0, 0.17, 0) (2 valleys, in one spin–orbit branch, 0.15 eV lower) and at a point near k = (0, 0.17, 0) (2 valleys, in one spin–orbit branch, 0.19 eV lower). Here k is in the reciprocal axes of the conventional cell. Valleys with a barrier of under 15 meV between them count as one. Where the coupling parts the spins, a valley that is named for a point may lie beside it.", "If the real crystal has a gap, even HSE06 may leave it too narrow or closed, since the structure was relaxed without one, which can move the bonds that set it.", "The undoped values hang on the overlap, and the coefficient above all on the assumption that electrons and holes have the same relaxation time.", "The highest power factor is sought among the dopings of 10¹⁷ to 10²¹ per cm³ that give the coefficient the carriers' own sign, and leave the Fermi level within 0.5 eV of the overlap. At 900 K it is still rising at one of those limits. At 300 and 600 K its coefficient is under 100 μV/K in size, so the carriers' own conduction of heat would leave a poor thermoelectric.", "The remaining notes are on the crystal's structure and ground state.", "The crystal lies 21 meV per atom above another structure of this formula, one from the Materials Project in space group Cmcm."]}, "run_times": {"this_property": ["r²SCAN+SOC single point with band energies, 4 runs (12 atoms, 224 k-points): from 35 s (bands at 27 k-points) to 45 s (bands at 60 k-points) on 16 vCPUs, summing to 2.6 min.", "BoltzTraP2, band interpolation and Boltzmann transport (12 atoms, 14 bands, 155 irreducible k-points): 13 s on 4 vCPUs (Intel Xeon).", "BoltzTraP2, band interpolation and search for valleys (12 atoms, 14 bands, 155 irreducible k-points): 10 s on 4 vCPUs (Intel Xeon).", "Together these used 44 vCPU-minutes."]}}